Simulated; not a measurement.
{"material": "amorphous Nb₀.₈Sn₀.₂O₁.₇₅N₀.₄₄ on 4H-SiC", "family": "amorphous insulators on GaN and silicon carbide", "design": {"channel": "4H-SiC", "host": "Nb", "guest": "Sn", "share": 0.2, "nitrogen": 0.2}, "what": "one cell of amorphous Nb₀.₈Sn₀.₂O₁.₇₅N₀.₄₄", "formula": "Nb26Sn6N14O56", "method": "Quenched from the melt with the learned potential PET-MAD, which also gave the vibrations, and relaxed with its cell in r²SCAN (our DFT code). The gap with vibrations is from one snapshot, so its difference from the gap at rest is noisy. A gap is at Γ. It passes over one filled level for every 20 anions, and up to as many empty ones that are spread over fewer than ten atoms. The optical permittivity is from r²SCAN in VASP.", "check_against_measurements": {"summary": "Barriers for holes were compared with 18 photoemission values from three groups, mostly of simple oxides on GaN. A change of insulator within one group's values was 0.63 eV off, against 1.03 eV for predicting no change, but among the metal oxides alone it was hardly better than predicting no change. Barriers for electrons failed the same check (1.6 eV off, no better than no change), and oxynitrides, the interface's own dipole and the other properties are unchecked.", "properties": {"barrier for holes": {"bar": "missed, with an error in a change of 0.63 eV, where 0.5 was allowed and predicting no change gives 1.03", "least_change_taken_as_resolved": "0.65 eV"}}, "failed": {"barrier for electrons": "an error in a change of 1.63 eV, against a bar of 0.50 and 1.60 for predicting no change"}}, "known_limit": "Against 12 measured cases on GaN and SiC, ten of this method's conduction edges were within about 0.8 eV, as often high as low. MgO's was about 3 eV too low, and that of an oxide of Al and Ti 1.5 eV too high. So a change in the barrier for electrons between insulators was no better than predicting none.", "caveats": ["By our own rule, a cell is partly crystallised if its cations' strongest Bragg peak is over half a perfect crystal's. Glassy ones have 0.15 to 0.4 of it, and some lie between.", "The hybrid's gaps of these glasses can miss those of real films by about 2 eV either way. Silica's is 9.9 eV against a measured 8.9 (Afanas'ev and Stesmans, 2000), and MgO's barriers on GaN are 2.3 eV for holes and 0.1 for electrons, against a measured 1.2 and 2.8 (Supardan and colleagues, 2019)."], "quench_ps": 13.8, "partly_crystallised": false, "gap_ev": {"r2scan": 2.784, "hse06": 3.432, "dielectric_dependent_pbe0": 4.104, "dielectric_dependent_pbe0_with_vibrations": 4.114}, "cations": {"Nb": {"anions_around": 5.231, "median_bond_angstrom": 1.946}, "Sn": {"anions_around": 4.833, "median_bond_angstrom": 2.077}}, "largest_force_left_ev_angstrom": 0.044, "structure_from_learned_potential": {"lattice_angstrom": [[12.27, 0.0, 0.0], [0.0, 12.27, 0.0], [0.0, 0.0, 12.27]], "sites_fractional": [["Nb", 0.8828, 0.1298, 0.2711], ["Nb", 0.8009, 0.227, 0.7169], ["O", 0.2108, 0.1572, 0.9321], ["O", 0.8459, 0.0898, 0.744], ["Sn", 0.9918, 0.462, 0.7269], ["O", 0.8018, 0.2776, 0.0865], ["O", 0.9164, 0.3239, 0.7882], ["Nb", 0.0185, 0.7738, 0.0192], ["O", 0.2528, 0.1613, 0.1578], ["O", 0.4645, 0.1034, 0.7543], ["Nb", 0.895, 0.8843, 0.2593], ["N", 0.1108, 0.3341, 0.0806], ["O", 0.7063, 0.3695, 0.463], ["Sn", 0.7569, 0.5923, 0.6555], ["Sn", 0.6603, 0.2537, 0.3474], ["Nb", 0.5187, 0.1315, 0.6093], ["O", 0.7655, 0.8085, 0.2526], ["O", 0.518, 0.4896, 0.5348], ["O", 0.9691, 0.8165, 0.3841], ["N", 0.8526, 0.5568, 0.7982], ["Nb", 0.3815, 0.4659, 0.6095], ["O", 0.2928, 0.687, 0.7773], ["O", 0.4723, 0.3226, 0.6516], ["O", 0.0308, 0.9505, 0.5716], ["N", 0.4287, 0.0459, 0.9835], ["O", 0.5449, 0.6918, 0.1736], ["O", 0.5583, 0.2292, 0.4714], ["N", 0.9736, 0.1635, 0.9735], ["Nb", 0.419, 0.4091, 0.9021], ["O", 0.9221, 0.0173, 0.3618], ["Nb", 0.1262, 0.1704, 0.0522], ["Nb", 0.6954, 0.8567, 0.8965], ["N", 0.2747, 0.9722, 0.8045], ["Nb", 0.357, 0.1005, 0.8652], ["Nb", 0.6697, 0.7414, 0.137], ["O", 0.757, 0.2408, 0.879], ["O", 0.3136, 0.6057, 0.5846], ["O", 0.1546, 0.7547, 0.5116], ["N", 0.5691, 0.4237, 0.9632], ["Sn", 0.6998, 0.0417, 0.1037], ["Nb", 0.8828, 0.2887, 0.9501], ["O", 0.9241, 0.4352, 0.1952], ["O", 0.7047, 0.7137, 0.9776], ["O", 0.9022, 0.4428, 0.9815], ["Nb", 0.8744, 0.3869, 0.479], ["O", 0.9961, 0.8154, 0.1683], ["N", 0.0052, 0.3802, 0.4042], ["O", 0.9444, 0.8828, 0.946], ["O", 0.3679, 0.1421, 0.5556], ["O", 0.1617, 0.9668, 0.3435], ["Nb", 0.0876, 0.8797, 0.4567], ["O", 0.5648, 0.0075, 0.5665], ["Nb", 0.2635, 0.8121, 0.8609], ["Nb", 0.2699, 0.0792, 0.4651], ["O", 0.0125, 0.1931, 0.22], ["O", 0.2354, 0.9581, 0.5522], ["Nb", 0.6492, 0.3184, 0.0738], ["O", 0.657, 0.2125, 0.6602], ["N", 0.65, 0.372, 0.2217], ["Nb", 0.245, 0.0188, 0.2088], ["O", 0.8305, 0.2591, 0.3484], ["O", 0.1055, 0.5847, 0.0661], ["O", 0.3884, 0.478, 0.7728], ["O", 0.0718, 0.3683, 0.6157], ["O", 0.7059, 0.1198, 0.2604], ["O", 0.8644, 0.2657, 0.5809], ["O", 0.8894, 0.4964, 0.5897], ["Nb", 0.147, 0.9603, 0.7011], ["Sn", 0.9178, 0.0316, 0.8842], ["Nb", 0.1482, 0.332, 0.4857], ["O", 0.1209, 0.0173, 0.1119], ["O", 0.751, 0.8257, 0.7708], ["N", 0.1583, 0.7846, 0.9642], ["O", 0.1958, 0.3502, 0.3333], ["O", 0.6085, 0.1716, 0.0628], ["N", 0.6738, 0.4537, 0.9727], ["N", 0.6137, 0.8965, 0.0974], ["O", 0.1509, 0.1746, 0.4806], ["O", 0.7603, 0.0004, 0.9442], ["O", 0.3091, 0.4638, 0.9939], ["Nb", 0.1944, 0.6821, 0.6494], ["Nb", 0.4622, 0.9068, 0.0323], ["Nb", 0.602, 0.3675, 0.5829], ["O", 0.3899, 0.2647, 0.8867], ["N", 0.2855, 0.3838, 0.5347], ["O", 0.0965, 0.455, 0.8567], ["O", 0.9191, 0.6639, 0.9874], ["O", 0.5515, 0.8858, 0.8833], ["N", 0.1398, 0.8159, 0.7332], ["O", 0.7609, 0.6017, 0.1547], ["Nb", 0.8119, 0.5606, 0.9412], ["Nb", 0.7885, 0.4765, 0.2352], ["N", 0.8539, 0.0113, 0.1641], ["O", 0.3835, 0.7959, 0.965], ["Nb", 0.1496, 0.4658, 0.9977], ["O", 0.0488, 0.0315, 0.7882], ["Sn", 0.0604, 0.354, 0.2442], ["O", 0.0846, 0.5904, 0.6753], ["O", 0.6953, 0.4262, 0.6852], ["O", 0.3496, 0.925, 0.1521], ["O", 0.8158, 0.5119, 0.3744], ["O", 0.341, 0.0709, 0.3328]]}, "structure_after_r2scan": {"lattice_angstrom": [[12.456, 0.25, 0.039], [0.25, 12.073, 0.105], [0.039, 0.105, 12.204]], "sites_fractional": [["Nb", 0.8887, 0.124, 0.2713], ["Nb", 0.7942, 0.2333, 0.7195], ["O", 0.2114, 0.163, 0.9314], ["O", 0.8427, 0.0944, 0.7572], ["Sn", 0.983, 0.4647, 0.7227], ["O", 0.8036, 0.3128, 0.0983], ["O", 0.9101, 0.3269, 0.7887], ["Nb", 0.0271, 0.762, 0.0198], ["O", 0.2471, 0.1591, 0.1634], ["O", 0.4653, 0.0979, 0.7546], ["Nb", 0.8986, 0.8721, 0.2642], ["N", 0.1164, 0.3358, 0.081], ["O", 0.702, 0.3608, 0.4624], ["Sn", 0.7455, 0.5839, 0.649], ["Sn", 0.6578, 0.2535, 0.3422], ["Nb", 0.5251, 0.1207, 0.6099], ["O", 0.7698, 0.8019, 0.2551], ["O", 0.5163, 0.4879, 0.5315], ["O", 0.9713, 0.8098, 0.3907], ["N", 0.8448, 0.5587, 0.7878], ["Nb", 0.3812, 0.4684, 0.6055], ["O", 0.2738, 0.6762, 0.7939], ["O", 0.4695, 0.319, 0.6488], ["O", 0.0299, 0.9626, 0.5761], ["N", 0.4284, 0.0526, 0.988], ["O", 0.5549, 0.6856, 0.1865], ["O", 0.5601, 0.2236, 0.4712], ["N", 0.9691, 0.1701, 0.9809], ["Nb", 0.4207, 0.4153, 0.8992], ["O", 0.9344, 0.0111, 0.364], ["Nb", 0.1266, 0.1698, 0.0517], ["Nb", 0.6972, 0.8617, 0.8977], ["N", 0.2751, 0.9778, 0.8069], ["Nb", 0.3584, 0.1045, 0.8648], ["Nb", 0.6741, 0.7354, 0.1437], ["O", 0.7532, 0.2494, 0.8888], ["O", 0.3069, 0.6098, 0.5915], ["O", 0.1487, 0.7608, 0.5211], ["N", 0.5651, 0.4388, 0.9614], ["Sn", 0.7018, 0.0344, 0.1125], ["Nb", 0.8768, 0.299, 0.9511], ["O", 0.9441, 0.4474, 0.1916], ["O", 0.7004, 0.715, 0.9777], ["O", 0.9024, 0.454, 0.9786], ["Nb", 0.8687, 0.3804, 0.4716], ["O", 0.9942, 0.8002, 0.1682], ["N", 0.9992, 0.358, 0.4027], ["O", 0.9552, 0.8833, 0.9505], ["O", 0.3777, 0.1301, 0.5505], ["O", 0.164, 0.9638, 0.3456], ["Nb", 0.0819, 0.8873, 0.461], ["O", 0.5745, 0.9941, 0.57], ["Nb", 0.2646, 0.8149, 0.8681], ["Nb", 0.2771, 0.0741, 0.4645], ["O", 0.0146, 0.1902, 0.2182], ["O", 0.2321, 0.9592, 0.557], ["Nb", 0.6424, 0.3251, 0.0667], ["O", 0.6553, 0.2027, 0.6623], ["N", 0.6408, 0.3693, 0.2168], ["Nb", 0.246, 0.0109, 0.2093], ["O", 0.8266, 0.2557, 0.3408], ["O", 0.0979, 0.5984, 0.0439], ["O", 0.3935, 0.4841, 0.7671], ["O", 0.069, 0.3702, 0.6164], ["O", 0.7101, 0.111, 0.2676], ["O", 0.8598, 0.2607, 0.5833], ["O", 0.8819, 0.4941, 0.5798], ["Nb", 0.1475, 0.9693, 0.7068], ["Sn", 0.9207, 0.0345, 0.8941], ["Nb", 0.1494, 0.3385, 0.4882], ["O", 0.1252, 0.0149, 0.1107], ["O", 0.7529, 0.8288, 0.7722], ["N", 0.1657, 0.8037, 0.9779], ["O", 0.1915, 0.3778, 0.3364], ["O", 0.6231, 0.1711, 0.0625], ["N", 0.6704, 0.4632, 0.9693], ["N", 0.6143, 0.8945, 0.0987], ["O", 0.1633, 0.18, 0.4771], ["O", 0.7657, 0.9974, 0.9521], ["O", 0.2995, 0.4678, 0.9841], ["Nb", 0.1862, 0.6831, 0.6614], ["Nb", 0.4658, 0.9075, 0.0289], ["Nb", 0.5984, 0.3596, 0.5813], ["O", 0.3932, 0.2694, 0.8856], ["N", 0.2841, 0.3857, 0.5362], ["O", 0.0916, 0.4462, 0.8512], ["O", 0.9144, 0.6744, 0.9662], ["O", 0.5544, 0.8955, 0.8827], ["N", 0.1374, 0.8236, 0.7392], ["O", 0.7682, 0.5948, 0.1422], ["Nb", 0.8077, 0.5732, 0.9348], ["Nb", 0.7978, 0.456, 0.2087], ["N", 0.8581, 0.0061, 0.1673], ["O", 0.3917, 0.7961, 0.9594], ["Nb", 0.1457, 0.4664, 0.9885], ["O", 0.0489, 0.0427, 0.795], ["Sn", 0.066, 0.3499, 0.2446], ["O", 0.0744, 0.5947, 0.6796], ["O", 0.6965, 0.4082, 0.6846], ["O", 0.3519, 0.9178, 0.1485], ["O", 0.8078, 0.4874, 0.3533], ["O", 0.3444, 0.0575, 0.3304]]}, "run_times": ["r²SCAN and HSE06 on the channel's crystal in our DFT code (8 atoms): 8 s on 16 vCPUs (Intel Xeon).", "melt, quench and vibrations of the glass with PET-MAD, 6 runs (102 atoms): 1,849 to 1,999 s each on 4 vCPUs (AMD EPYC).", "r²SCAN relaxation of the glass in our DFT code, 6 runs (102 atoms): 326 to 977 s each on 16 vCPUs (Intel Xeon).", "levels of the glass in our DFT code, once with HSE06 and twice with dielectric-dependent PBE0, 6 runs (102 atoms): 432 to 887 s each on 16 vCPUs (Intel Xeon).", "melt and quench of the insulator on the channel with PET-MAD, 10 runs (274 atoms): 1,316 to 1,963 s each on 16 vCPUs (AMD EPYC).", "r²SCAN relaxation of the stack in our DFT code, 10 runs (370 atoms): 217 to 728 s each on 16 vCPUs (Intel Xeon)."]}